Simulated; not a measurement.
{"formula": "NaGe(CO3)(PO4)", "space_group": "P2_1/m", "property": "relaxed structure and formation energy", "method": {"name": "r²SCAN", "program": "dft", "known_error": "On oxides and halides in our tests, it missed measured formation enthalpies by 0.07 eV per atom and volumes by 1% on average. Its competing phases and elements may have used any of our builds. Put on one zero, their energies agreed within 0.13 meV per atom in nine of ten, but about one magnetic run in fifty ended in another state."}, "notes": ["The hull is built from a list of measured and predicted phases of these elements, in the same method. Most of those were relaxed by a learned potential and then loosely by DFT, which in a few left the potential's cell as it was.", "A label such as O1 counts that element's sites, in the structure's order.", "The gap in r²SCAN is typically 20 to 30% too narrow, by our tests."], "values": {"formation_energy_eV_per_atom": -1.94, "energy_above_hull_meV_per_atom": 28, "cohesive_energy_eV_per_atom": 5.2, "band_gap_eV": 5.15, "gap_is_direct": false, "least_direct_gap_eV": 5.2, "density_g_per_cm3": 3.12, "volume_Å3_per_atom": 12.13, "magnetic_order": "none", "dimensions_of_bonding": 3, "is_polar": false, "nearest_neighbours_Å": {"C–O": 1.23, "P–O": 1.52, "Ge–O": 1.82, "Na–O": 2.39}, "neighbours": {"Na": "7 O (5 at 2.39 to 2.64 and 2 at 3.09 Å) [1 more O at 3.35 Å]", "Ge": "6 O at 1.82 to 1.95 Å [GeO₆ octahedron, angles 69 to 101°]", "C": "3 O (1 at 1.23, 1 at 1.31 and 1 at 1.34 Å)", "P": "4 O (1 at 1.52, 2 at 1.53 and 1 at 1.54 Å)", "O1 and O4": "1 P at 1.52 to 1.54 Å and 1 Ge at 1.82 to 1.85 Å (P–O–Ge 135 to 147°)", "O2": "1 C at 1.31 Å and 1 Ge at 1.90 Å (C–O–Ge 92°)", "O3": "1 C at 1.23 Å and 2 Na at 2.39 and 2.64 Å", "O5": "1 C at 1.34 Å, 1 Ge at 1.95 Å (C–O–Ge 89°) and 3 Na (1 at 2.40 and 2 at 3.09 Å)", "O6": "1 P at 1.53 Å, 1 Ge at 1.88 Å (P–O–Ge 138°) and 1 Na at 2.43 Å"}, "shortest_distances_of_other_pairs_Å": {"Na–C": 2.87, "Na–P": 3.08, "Na–Na": 3.75, "Na–Ge": 3.78}, "lowest_mixture_of_other_formulas": [{"formula": "NaGeO(PO4)", "space_group": "C2/c", "share_of_atoms": 0.727, "formation_energy_eV_per_atom": -2.193, "structure_is_from": "Alexandria"}, {"formula": "CO2", "space_group": "Pa-3", "share_of_atoms": 0.273, "formation_energy_eV_per_atom": -1.365, "structure_is_from": "the Materials Project"}], "energy_above_that_mixture_meV_per_atom": 28}, "structure": {"cell": {"a": 4.893, "b": 6.144, "c": 8.885, "beta": 92.16}, "sites": [["Na", "2e", 0.0586, 0.25, 0.3847], ["Ge", "2e", 0.7597, 0.25, 0.8386], ["C", "2e", 0.6116, 0.25, 0.584], ["P", "2e", 0.2836, 0.25, 0.0662], ["O", "2e", 0.1051, 0.25, 0.9225], ["O", "2e", 0.4547, 0.25, 0.7001], ["O", "2e", 0.5367, 0.25, 0.4504], ["O", "2e", 0.584, 0.25, 0.0197], ["O", "2e", 0.8745, 0.25, 0.6309], ["O", "4f", 0.2266, 0.0561, 0.169]], "relaxed_in": "r²SCAN", "before_relaxation": {"source": "a calculated one from the Alexandria database", "space_group": "P2_1", "cell": {"a": 5.072, "b": 6.257, "c": 9.343, "beta": 91.79}, "sites": [["Na", "2a", 0.1637, 0, 0.1771], ["Ge", "2a", 0.2412, 0.8078, 0.6524], ["C", "2a", 0.3613, 0.8037, 0.9003], ["P", "2a", 0.2786, 0.3022, 0.5628], ["O", "2a", 0.1038, 0.2989, 0.4249], ["O", "2a", 0.1126, 0.8043, 0.8458], ["O", "2a", 0.2202, 0.4962, 0.6591], ["O", "2a", 0.2307, 0.1088, 0.6599], ["O", "2a", 0.4243, 0.8133, 0.0284], ["O", "2a", 0.4261, 0.8077, 0.481], ["O", "2a", 0.4704, 0.2924, 0.208]]}}, "notes_on_the_results": {"notes": ["DFT reaches this structure both by itself and after a learned potential has taken the relaxation's first steps. No distortion of lower symmetry was looked for, except any that an order of spins or orbitals brings, so the crystal may be unstable against one.", "The crystal's relaxation began in space group P2_1 with 22 atoms in the primitive cell, and ended within 0.03 Å of the higher symmetry of space group P2_1/m.", "Through its 7 O, Na shares edges with 2 Na, 2 Ge, 1 C and 1 P, and corners with 4 Na, 1 Ge and 3 C. Through its 6 O, Ge shares edges with 2 Na and 1 C, and corners with 1 Na and 4 P. Through its 3 O, C shares edges with 1 Na and 1 Ge, and corners with 3 Na. Through its 4 O, P shares an edge with 1 Na, and corners with 4 Ge.", "The formation energy is relative to bcc Na, diamond Ge, graphite, black P (measured enthalpies usually start from red P or else from white P, which lies higher) and O₂ molecules.", "No other structure of this formula was found to lie lower.", "No moments survive from a start with parallel spins.", "The band gap is indirect, from a point near k = (0.5, 0.28, −0.5) to Γ. The least direct gap lies at Γ. Here k is in the reciprocal axes of the conventional cell."]}, "run_times": {"relaxation_and_ground_state": ["The learned potential PET-MAD, first guess at the structure, which DFT may not use (22 atoms): 26 s on 4 vCPUs (AMD EPYC).", "r²SCAN single point, 2 runs (22 atoms, 36 k-points, spin-polarised): 43 to 61 s each on 4 vCPUs (Intel Xeon).", "r²SCAN relaxation, 3 runs (22 atoms): from 15 s (24 k-points, 13 steps) to 26 s (144 k-points, 2 steps) on 16 vCPUs (Intel Xeon), summing to 60 s.", "r²SCAN single point with band energies, 2 runs (22 atoms, 36 k-points): 20 s (bands at 29 k-points) and 23 s (bands at 103 k-points) on 16 vCPUs (Intel Xeon).", "Together these used 36 vCPU-minutes."]}}